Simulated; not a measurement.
{"formula": "Ni4AlSi3", "space_group": "R3", "property": "electric field gradients and quadrupole couplings", "method": {"name": "r²SCAN", "program": "our DFT code", "known_error": "In our tests on 74 crystals, 83 quadrupole couplings of various elements lay typically 10% from the measured ones, and within 25% four times in five, though small ones can be far off."}, "notes": ["The gradients are for atoms at rest. Vzz is the tensor's principal value of largest size. A coupling is the size of eQVzz/h, for the isotope's tabulated quadrupole moment Q (Stone, IAEA, INDC(NDS)-0833, 2021). A site's number counts its element's sites in the structure's order."], "caution": "Some of these results are doubtful; see the notes after them.", "values": {"sites": {"Ni1": {"Vzz_1e21_V_per_m2": -0.78, "asymmetry": 0.0, "isotope": "61Ni", "quadrupole_coupling_size_MHz": 3.04, "highest_NQR_line_MHz": 1.52}, "Ni2": {"Vzz_1e21_V_per_m2": -1.77, "asymmetry": 0.81, "isotope": "61Ni", "quadrupole_coupling_size_MHz": 6.91, "highest_NQR_line_MHz": 3.82}, "Al": {"Vzz_1e21_V_per_m2": -0.98, "asymmetry": 0.0, "Vzz_axis": "along c (towards a neighbouring Ni)", "isotope": "27Al", "quadrupole_coupling_size_MHz": 3.46, "highest_NQR_line_MHz": 1.04}, "Si": {"Vzz_1e21_V_per_m2": -2.06, "asymmetry": 0.09}}}, "structure": {"cell": {"a": 6.287, "c": 7.885}, "sites": [["Ni", "3a", 0, 0, 0], ["Ni", "9b", 0.0249, 0.2612, 0.4574], ["Al", "3a", 0, 0, 0.6924], ["Si", "9b", 0.0982, 0.7041, 0.8954]], "relaxed_in": "r²SCAN", "starting_structure": "a calculated one, made by putting other elements into a structure from the Materials Project or the Crystallography Open Database and relaxing it with the learned potential PET-OMat"}, "ground_state": {"method": "r²SCAN", "program": "our DFT code", "energy_above_hull_meV_per_atom": 39, "magnetic_order": "none"}, "notes_on_the_results": {"notes": ["By Löwdin's projections, Al's p orbital along the axis of Vzz holds 0.88 electrons, and the two across it 0.80 each on average. These counts move charge from anions to cations, so they compare only between sites with like neighbours, and to about 0.03 electron. In our tests an imbalance of under 0.2 electron followed the gradient poorly.", "The gradient at Ni1 and Ni2 is less sure than the known error says. In our repeats of gradients over 0.3 × 10²¹ V/m² that passed our other checks, our DFT code's and VASP's sizes differed by over a quarter at 17 of 48 sites of Ni and 12 of 44 of Ir, against 4% of all others.", "At Ni1, Ni2 and Si, a coarser mesh of k-points may change the gradient by up to a quarter, or by 0.04 × 10²¹ V/m² where it is small.", "Where the asymmetry is near 1, Vzz's sign and axis say little."]}, "run_times": {"this_property": ["Our DFT code, r²SCAN single point with electric field gradients, 2 runs (8 atoms): 21 s (2,000 k-points) and 41 s (4,394 k-points) on 16 vCPUs (AMD EPYC).", "Our DFT code, r²SCAN single point (8 atoms, 1,024 k-points): 51 s on 4 vCPUs (AMD EPYC).", "Together these used 20 vCPU-minutes."]}}